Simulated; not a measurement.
{"formula": "Ag2Ge3Te4", "space_group": "C2/m", "property": "spin–orbit splittings at the band edges", "method": {"name": "r²SCAN with spin–orbit coupling", "program": "dft", "known_error": "In our tests on 11 semiconductors with no atom heavier than tellurium, r²SCAN's split-off energies were typically 5% under the measured ones (in Carrier and Wei, arXiv:cond-mat/0403409), while its gaps are usually too narrow, and its spin splittings have had only one test against measurement (Sakano et al., arXiv:1205.3005)."}, "notes": ["The bands, and so the gap, were made self-consistent with spin–orbit coupling, with no atom moved.", "The crystal has an inversion, which with time reversal keeps every level twofold, so no band's spins are split.", "Coordinates of k are in the reciprocal axes of the conventional cell.", "The remaining notes are on the crystal's structure and ground state.", "r²SCAN+rVV10 puts Cu's and Ag's filled d levels too high, so such a compound's gap is typically 0.6 to 1.1 eV too narrow, and can close."], "values": {"r²SCAN_gap_without_the_coupling_eV": 0.39, "r²SCAN_gap_with_the_coupling_eV": 0.39, "valence_top_at": "near k = (1, 0.43, −0.49)", "conduction_bottom_at": "zone-boundary point k = (0, 0, 0.5)", "valence_spin_splitting_meV": 0, "valence_spin_splitting_coefficient_α_eV_Å": 0, "conduction_spin_splitting_meV": 0, "conduction_spin_splitting_coefficient_α_eV_Å": 0}, "structure": {"cell": {"a": 13.888, "b": 4.369, "c": 9.815, "beta": 126.91}, "sites": [["Ag", "4i", 0.3046, 0, 0.6082], ["Ge", "2a", 0, 0, 0], ["Ge", "4i", 0.37, 0, 0.2276], ["Te", "4i", 0.0489, 0, 0.3427], ["Te", "4i", 0.3215, 0, 0.9119]], "relaxed_in": "r²SCAN+rVV10", "starting_structure": "a calculated one from the Alexandria database"}, "ground_state": {"method": "r²SCAN+rVV10", "program": "dft", "energy_above_hull_meV_per_atom": 101, "magnetic_order": "none"}, "notes_on_the_results": {"notes": ["Without the coupling, neither edge is a threefold level that lies clear of the other bands, so no split-off energy is given."]}, "run_times": {"this_property": ["r²SCAN single point, 2 runs (9 atoms): 10 s (48 k-points) and 18 s (180 k-points) on 4 vCPUs (AMD EPYC).", "r²SCAN single point with band energies (9 atoms, 108 k-points, bands at 158 k-points): 13 s on 16 vCPUs (AMD EPYC).", "r²SCAN single point with band energies (9 atoms, 108 k-points, bands at 55 k-points): 24 s on 4 vCPUs (AMD EPYC).", "r²SCAN+SOC single point with band energies (9 atoms, 72 k-points, with a search for the band edges over many further k-points): 14 s on 16 vCPUs (AMD EPYC).", "Together these used 11 vCPU-minutes."]}}